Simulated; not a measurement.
{"material": "amorphous Si₅₇Ge₂₉Ca₁₄ oxide", "family": "silicate glasses and oxynitrides", "design": {"base": "Si", "second": "Ca", "second_percent": 14, "third": "Ge", "third_percent": 29, "fourth": null, "fourth_percent": 0, "nitrogen": 0}, "nominal_atomic_percent": {"Ca": 4.9, "Ge": 10.14, "O": 65.03, "Si": 19.93}, "method": "One cell of this glass, which learned potentials quenched from the melt and DFT then relaxed. One cell's values scatter about the glass's. Springs kept the hot anions from pairing. So fast a quench leaves more disorder than a real glass has, and the composition may really crystallise or unmix. VASP then calculated the cells in r²SCAN+rVV10 at one k-point, without spin. A cell counts as relaxed if no force is over 0.15 eV/Å. A learned potential proposes how the ions follow a strain or a field, and directions in which it slides are pinned. That can leave one cell's modulus a fifth too high. The moduli are Voigt's averages, an upper bound. Neighbours are counted within 1.32 times the cation's usual distance to its three nearest anions, and their means are over the cations. The mean bond length averages each kind of bond's median. The formation energy is from the elements' crystals and molecules, whose runs had their own cutoff and k-meshes, with no correction. The electrons' responses are plain r²SCAN's. The spectrum is of independent electrons on a finer mesh, with the empty bands raised by HSE06's shift. Tauc's line is fitted where α is 30,000 to 200,000 per cm, and no gap is given where it ends well below the cells' lowest transitions. The index is at 633 nm, from ε∞ in a finite field, with that spectrum's dispersion.", "check_against_measurements": {"summary": "Against measurements on dense films and bulk glasses of oxides and oxynitrides, this method's mean error, and its root-mean-square error in a change, were: density 1% low and 5% (45 cases); Young's modulus 18% low and 21% (29 cases); index 1% high and 3% (34 cases); dielectric constant κ 3% low and 37% (76 cases); Tauc gap 13% low and 23% (31 cases, and 1 with no value). Over amorphous materials of all sorts, they were 1% high and 2% for 50 bond lengths, and 1% high and 13% for 53 coordination numbers. No formation energy or thermal conductivity was compared.", "properties": {"density": {"bar": "met", "least_change_taken_as_resolved": "12%"}, "Young's modulus": {"bar": "missed, with an error in a change of 21% (23% among films), against a bar of 11% and 64% for predicting no change", "least_change_taken_as_resolved": "26%"}, "refractive index": {"bar": "missed, with an error in a change of 4.1% among films, against a bar of 3.5% and 19% for predicting no change", "least_change_taken_as_resolved": "7%"}, "dielectric constant κ": {"bar": "missed, with an error in a change of 37% (45% among films), against a bar of 15% and 90% for predicting no change", "least_change_taken_as_resolved": "57%"}, "Tauc gap": {"bar": "missed, with an error in a change of 23%, against a bar of 9% and 39% for predicting no change", "least_change_taken_as_resolved": "26%"}, "mean bond length": {"bar": "missed, with an error in a change of 2.7% among films, against a bar of 2% and 22% for predicting no change", "least_change_taken_as_resolved": "4%"}, "mean coordination number": {"bar": "missed, with an error in a change of 13% (15% among films), against a bar of 10% and 69% for predicting no change", "least_change_taken_as_resolved": "17%"}}}, "atoms_in_the_cell": {"Ca": 5, "Ge": 10, "O": 65, "Si": 20}, "density_g_per_cm3": 3.043, "youngs_modulus_gpa": 63.981, "mean_coordination": 4.4, "mean_bond_length_angstrom": 1.819, "formation_energy_ev_per_atom": -2.617, "static_dielectric_constant": 6.236, "refractive_index": 1.604, "tauc_gap_ev": 5.193, "bulk_modulus_gpa": 41.805, "shear_modulus_gpa": 25.697, "electronic_dielectric_constant": 2.532, "hse06_gap_between_levels_at_gamma_ev": 4.531, "failures": [], "structure_from_the_learned_potential": {"cubic_cell_side_angstrom": 11.366, "positions_angstrom": {"Ca": [[8.94, 8.171, 7.842], [5.022, 11.197, 4.687], [2.174, 1.923, 2.738], [6.314, 9.36, 2.074], [2.777, 1.286, 10.178]], "Ge": [[5.191, 3.314, 4.383], [5.168, 6.387, 3.626], [4.977, 9.785, 9.996], [10.757, 5.141, 2.988], [0.911, 7.498, 6.125], [3.446, 8.32, 1.176], [6.926, 2.088, 6.738], [2.372, 0.491, 6.162], [10.073, 9.722, 4.845], [10.139, 0.941, 2.636]], "O": [[4.917, 0.249, 10.138], [11.318, 2.261, 3.318], [10.015, 4.399, 4.352], [6.942, 3.797, 7.047], [2.887, 0.852, 4.579], [5.394, 5.868, 7.432], [1.774, 3.11, 9.758], [9.277, 3.119, 8.151], [7.511, 10.541, 0.818], [2.486, 7.14, 0.351], [6.812, 7.226, 3.493], [6.67, 4.884, 9.513], [3.493, 9.448, 9.118], [6.553, 9.631, 4.439], [10.666, 2.485, 5.934], [9.217, 1.169, 1.15], [0.039, 9.043, 1.824], [10.133, 4.106, 10.412], [9.96, 4.567, 1.581], [4.572, 7.729, 2.38], [0.871, 8.166, 9.911], [0.049, 4.6, 8.198], [9.988, 10.128, 6.525], [7.578, 1.032, 10.302], [1.635, 6.219, 5.194], [2.874, 1.763, 7.312], [7.044, 7.584, 6.184], [4.839, 8.443, 7.304], [10.444, 9.791, 8.85], [3.919, 3.571, 5.571], [1.864, 5.769, 9.645], [10.837, 7.361, 6.918], [11.284, 6.276, 0.071], [4.814, 8.935, 0.14], [0.758, 11.217, 6.195], [6.169, 1.113, 7.97], [2.409, 4.405, 7.482], [8.92, 8.43, 4.683], [8.446, 1.303, 6.55], [8.537, 5.998, 11.204], [2.192, 8.323, 6.96], [3.606, 5.463, 3.331], [4.692, 3.463, 8.21], [1.139, 4.815, 3.007], [6.051, 1.939, 5.214], [4.656, 7.06, 5.176], [1.249, 10.581, 8.514], [0.529, 0.3, 1.962], [0.713, 10.513, 11.042], [6.012, 4.788, 3.963], [3.604, 1.492, 0.931], [6.514, 10.1, 9.166], [1.803, 7.399, 2.936], [9.007, 1.88, 3.803], [0.267, 8.747, 4.539], [4.6, 2.468, 2.982], [6.461, 1.648, 1.181], [10.559, 6.867, 3.035], [9.884, 10.75, 3.495], [9.029, 5.71, 8.654], [5.055, 11.231, 2.508], [7.333, 7.524, 9.303], [3.559, 10.571, 6.613], [2.506, 9.793, 1.493], [10.621, 0.903, 8.05]], "Si": [[7.713, 0.717, 0.593], [5.49, 7.193, 6.552], [7.305, 8.256, 4.684], [10.19, 2.782, 4.42], [3.431, 9.203, 7.492], [3.478, 3.284, 7.106], [4.975, 1.303, 1.786], [5.935, 4.519, 8.118], [7.79, 6.095, 9.73], [9.794, 1.952, 7.188], [1.527, 4.379, 8.859], [9.969, 4.393, 8.824], [9.971, 5.282, 0.134], [1.272, 6.813, 10.687], [11.178, 10.822, 7.561], [0.308, 8.018, 3.02], [0.484, 9.691, 9.664], [2.129, 5.949, 3.662], [0.952, 10.278, 1.266], [6.422, 0.385, 9.393]]}}, "structure_relaxed_by_dft": {"cubic_cell_side_angstrom": 11.132, "positions_angstrom": {"Ca": [[8.634, 8.244, 7.721], [4.929, 10.815, 4.577], [2.16, 2.075, 2.521], [6.399, 9.108, 1.987], [2.861, 1.128, 9.757]], "Ge": [[5.04, 3.194, 4.233], [5.171, 6.153, 3.458], [5.384, 9.071, 9.619], [10.497, 5.092, 2.978], [0.9, 7.289, 6.043], [3.526, 8.147, 1.127], [6.684, 2.073, 6.629], [2.232, 0.473, 5.917], [9.95, 9.589, 4.82], [9.993, 0.961, 2.567]], "O": [[5.071, 10.947, 9.922], [11.107, 2.302, 3.272], [9.787, 4.388, 4.381], [6.59, 3.785, 6.973], [2.795, 0.838, 4.353], [5.124, 5.881, 7.448], [1.49, 2.846, 9.458], [8.968, 3.282, 7.918], [7.53, 10.249, 0.601], [2.403, 7.016, 0.44], [6.853, 6.96, 3.365], [6.303, 4.824, 9.5], [3.713, 8.945, 8.903], [6.545, 9.34, 4.362], [10.479, 2.465, 5.886], [9.13, 1.188, 1.056], [0.182, 8.911, 1.764], [9.467, 4.176, 10.264], [9.514, 4.588, 1.657], [4.586, 7.519, 2.374], [0.876, 7.905, 9.635], [10.994, 4.846, 8.272], [9.643, 10.016, 6.482], [7.568, 1.023, 9.919], [1.484, 5.949, 5.074], [2.704, 1.699, 7.12], [7.009, 7.228, 6.051], [4.934, 8.463, 6.83], [10.207, 9.667, 8.809], [3.789, 3.534, 5.448], [1.897, 5.458, 9.661], [10.601, 7.377, 6.88], [10.935, 6.18, 0.098], [4.944, 8.55, 0.136], [0.588, 11.028, 6.007], [5.859, 1.115, 7.82], [2.071, 4.296, 7.276], [8.901, 8.204, 4.654], [8.229, 1.316, 6.52], [8.133, 6.196, 11.123], [2.314, 7.937, 6.811], [3.574, 5.201, 3.197], [4.335, 3.451, 8.154], [1.099, 4.712, 2.819], [5.881, 1.842, 5.083], [4.589, 6.735, 5.014], [1.269, 10.278, 8.24], [0.622, 0.38, 1.893], [0.984, 10.302, 10.767], [6.004, 4.577, 3.822], [3.579, 1.374, 0.746], [6.787, 9.829, 8.623], [1.907, 7.277, 2.968], [8.806, 1.843, 3.755], [0.392, 8.635, 4.522], [4.504, 2.385, 2.794], [6.402, 1.574, 1.022], [10.4, 6.822, 2.974], [9.747, 10.523, 3.401], [8.492, 5.903, 8.574], [5.084, 10.922, 2.407], [6.517, 7.511, 9.391], [3.391, 10.346, 6.44], [2.656, 9.634, 1.548], [10.403, 0.991, 8.023]], "Si": [[7.676, 0.683, 0.432], [5.41, 7.014, 6.355], [7.31, 7.963, 4.577], [9.968, 2.766, 4.385], [3.459, 8.96, 7.295], [3.224, 3.241, 6.94], [4.93, 1.191, 1.632], [5.594, 4.472, 8.071], [7.269, 6.138, 9.726], [9.563, 2.015, 7.136], [1.321, 4.238, 8.739], [9.491, 4.569, 8.698], [9.529, 5.34, 0.24], [1.234, 6.615, 10.535], [10.886, 10.663, 7.471], [0.426, 7.924, 2.993], [0.549, 9.448, 9.463], [2.127, 5.762, 3.573], [1.13, 10.134, 1.245], [6.417, 0.245, 9.088]]}}, "run_times": ["melt and quench on the learned potential PET-MAD-S 1.6 (with VASP's single points, to correct its pressure), 6 runs (100 to 103 atoms): 6,732 to 13,722 s each on 4 vCPUs (AMD EPYC).", "r²SCAN+rVV10 relaxation in VASP, 6 runs (100 to 103 atoms): 502 to 1,943 s each on 16 vCPUs (AMD EPYC, Intel Xeon).", "r²SCAN response to a field in VASP, 4 runs (100 atoms): 1,491 to 2,813 s each on 16 vCPUs (AMD EPYC).", "r²SCAN+rVV10 force constants in VASP, 4 runs (100 atoms): 983 to 1,769 s each on 16 vCPUs (AMD EPYC, Intel Xeon).", "r²SCAN+rVV10 elastic constants in VASP, 5 runs (100 to 103 atoms): 1,544 to 2,360 s each on 16 vCPUs (AMD EPYC, Intel Xeon).", "HSE06 levels in VASP, 4 runs (100 atoms): 204 to 338 s each on 16 vCPUs (AMD EPYC, Intel Xeon).", "r²SCAN optical spectrum in VASP, 4 runs (100 atoms): 543 to 1,204 s each on 16 vCPUs (AMD EPYC).", "r²SCAN response to a field in VASP (again, by damped steps, as the Born charges had missed their sum rule), 2 runs (100 atoms): 2,134 to 3,819 s each on 16 vCPUs (AMD EPYC).", "r²SCAN+rVV10 elastic constants in VASP, with no result: 1,800 s on 16 vCPUs (Intel Xeon)."]}